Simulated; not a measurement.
{"film": "amorphous Ga–Zn oxide (Ga:Zn = 2:1)", "defect": "none", "method": "Plane-wave PAW DFT in VASP 6.6.1, with the potentials In_d, Ga_d_GW, Zn, O and H, at 450 eV, in a periodic amorphous cell of about 72 metal atoms, made self-consistent at the one k-point (¼, ¼, ¼). Each run begins with a rough one in PBEsol, which in a charged cell gives a BRMIX warning, as it starts from neutral atoms. Every run is a single point at a structure that r²SCAN relaxed in our DFT code, in a cell that a learned potential had quenched. r²SCAN and LAK are meta-GGAs, and HSE06 is a screened hybrid. A shift is a core electron's binding energy, as XPS sees it, less its element's mean in the perfect cell. An initial-state shift has no hole, and is that of the depth of r²SCAN's 1s level, for the metals too. A shift with the hole comes from the cost in total energy of taking an electron from one atom's O 1s, In 3d, Ga 2p or Zn 2p shell and out of the cell, while the valence electrons relax, without spin, and the atoms and the other core electrons are held. That cost less the 1s level's depth is set against its mean over eight O, or two atoms of that metal, drawn at random from the perfect cell, and the difference is added to the initial-state shift. So a cell's drawn atoms of one element have the same mean shift in every method, and the methods' agreement on the metals is partly by construction. The crystals were relaxed in r²SCAN in VASP, and then run likewise. In, Ga and Zn count as bonded to O within 2.65, 2.35 and 2.5 Å, and to H within 2.45, 2.2 and 2.25, and H to O within 1.3.", "film's_making": "The film is modelled by 8 cubic, periodic and stoichiometric cells of 168 atoms, with no surface and no hydrogen of their own. A learned potential cooled each from a melt, at 10 K/ps from 1,900 to 700 K, at no pressure. r²SCAN relaxed the cells to zero pressure, though a cube keeps a shear stress of about 1 GPa, and aged them: it put a vacancy (neutral, and +2) or a proton at each O, or a hydride beside each metal atom, relaxed, undid that and relaxed again, and kept any form that was over 0.04 eV lower with no O–O or metal–metal bond. A wider search can still find lower ones. A sputtered or ALD film isn't made so, and its structure may differ.", "known_errors": "An initial-state shift can have the wrong sign beside a defect: in our first 450 or so defects, r²SCAN's hole added 0.4 to 1.0 eV at a hydroxyl, and took 0.3 to 1.0 eV from a metal with trapped electrons, 0.2 ± 0.1 from a hydride's metal and 0.1 ± 0.2 from an O beside a vacancy. Beside a charged defect that was alone, with no free carriers, the shifts would be roughly 0.2 eV higher for each positive charge and lower for each negative one, which can be 100% of them, and that isn't added. The few drawn atoms leave the zero of the shifts with a hole unsure by about 0.04 eV, or 8% of a shift of 0.5 eV. In five defects' cells, a cutoff of 600 eV or four k-points moved r²SCAN's shifts by at most 0.01 eV, or 2% of their mean size. Between gases, such shifts were within about 5% of those of PySCF with all electrons, though each metal had only two or three gases. No larger cell was tried, and no second code has repeated a film.", "lab_check": "Against hydroxyls' measured O 1s shifts in eight crystalline hydroxides and oxyhydroxides, r²SCAN's were 14% (0.16 eV) off on average, mostly too small, which passes our bar of 25%. LAK's and HSE06's were 12% off. In amorphous InGaZnO₄, ZnGa₂O₄ and ZnAl₂O₄, seven separations of O 1s from a metal's line, less the same in that metal's own oxide, were 92% (0.23 eV) off in r²SCAN, which misses that bar, though the sources themselves scatter by 0.1 to 0.3 eV. The shifts of metal–metal bonds in GaSe and InSe had the right sign and were 33% too small, but are too few for a test. No shift at a vacancy or a hydride was checked.", "series": "XPS shifts: perfect cells of amorphous Ga–Zn oxide (Ga:Zn = 2:1)", "cell": {"name": "cell 2", "atoms": "Ga48 Zn24 O96", "side_Å": 12.77, "film's_density_g/cm³": 5.08}, "atoms": [{"line": "Ga 2p of atom 20", "neighbours": "O at 1.83, 1.84, 1.84 and 1.88 Å; nearest metal Ga at 3.17 Å", "initial-state_shift_in_r²SCAN_eV": 0.25, "shift_with_the_hole_eV": {"r²SCAN": 0.27, "LAK": 0.26, "HSE06": 0.28}}, {"line": "Ga 2p of atom 24", "neighbours": "O at 1.80, 1.88, 1.88 and 1.90 Å; nearest metal Zn at 3.04 Å", "initial-state_shift_in_r²SCAN_eV": -0.18, "shift_with_the_hole_eV": {"r²SCAN": -0.2, "LAK": -0.19, "HSE06": -0.21}}, {"line": "Zn 2p of atom 59", "neighbours": "O at 1.93, 1.93, 1.95 and 2.15 Å; nearest metal Zn at 3.02 Å", "initial-state_shift_in_r²SCAN_eV": -0.07, "shift_with_the_hole_eV": {"r²SCAN": -0.14, "LAK": -0.18, "HSE06": -0.12}}, {"line": "Zn 2p of atom 66", "neighbours": "O at 2.03, 2.06, 2.08, 2.11 and 2.26 Å; nearest metal Zn at 2.98 Å", "initial-state_shift_in_r²SCAN_eV": -0.2, "shift_with_the_hole_eV": {"r²SCAN": -0.13, "LAK": -0.1, "HSE06": -0.15}}, {"line": "O 1s of atom 83", "neighbours_(and_how_many_O_each_metal_has)": "Ga at 1.80 Å (4 O), Ga at 1.90 Å (6 O), Zn at 1.99 Å (4 O)", "initial-state_shift_in_r²SCAN_eV": -0.57, "shift_with_the_hole_eV": {"r²SCAN": -0.54, "LAK": -0.54, "HSE06": -0.56}}, {"line": "O 1s of atom 91", "neighbours_(and_how_many_O_each_metal_has)": "Ga at 1.82 Å (4 O), Zn at 1.93 Å (4 O), Zn at 1.94 Å (4 O)", "initial-state_shift_in_r²SCAN_eV": -0.2, "shift_with_the_hole_eV": {"r²SCAN": -0.27, "LAK": -0.26, "HSE06": -0.29}}, {"line": "O 1s of atom 95", "neighbours_(and_how_many_O_each_metal_has)": "Ga at 1.83 Å (4 O), Ga at 1.91 Å (4 O), Zn at 1.93 Å (4 O)", "initial-state_shift_in_r²SCAN_eV": -0.04, "shift_with_the_hole_eV": {"r²SCAN": -0.03, "LAK": -0.04, "HSE06": -0.01}}, {"line": "O 1s of atom 111", "neighbours_(and_how_many_O_each_metal_has)": "Ga at 1.83 Å (4 O), Ga at 1.86 Å (4 O), Ga at 1.89 Å (4 O)", "initial-state_shift_in_r²SCAN_eV": 0.23, "shift_with_the_hole_eV": {"r²SCAN": 0.43, "LAK": 0.44, "HSE06": 0.46}}, {"line": "O 1s of atom 129", "neighbours_(and_how_many_O_each_metal_has)": "Ga at 1.87 Å (5 O), Zn at 1.87 Å (3 O), Zn at 1.93 Å (4 O)", "initial-state_shift_in_r²SCAN_eV": -0.43, "shift_with_the_hole_eV": {"r²SCAN": -0.5, "LAK": -0.53, "HSE06": -0.51}}, {"line": "O 1s of atom 138", "neighbours_(and_how_many_O_each_metal_has)": "Ga at 1.80 Å (4 O), Zn at 1.92 Å (4 O), Zn at 1.93 Å (5 O)", "initial-state_shift_in_r²SCAN_eV": -0.63, "shift_with_the_hole_eV": {"r²SCAN": -0.62, "LAK": -0.62, "HSE06": -0.65}}, {"line": "O 1s of atom 144", "neighbours_(and_how_many_O_each_metal_has)": "Ga at 1.85 Å (5 O), Ga at 1.86 Å (5 O), Zn at 1.87 Å (4 O)", "initial-state_shift_in_r²SCAN_eV": -0.4, "shift_with_the_hole_eV": {"r²SCAN": -0.34, "LAK": -0.35, "HSE06": -0.36}}, {"line": "O 1s of atom 161", "neighbours_(and_how_many_O_each_metal_has)": "Ga at 1.89 Å (4 O), Ga at 1.91 Å (4 O), Zn at 2.11 Å (4 O), Zn at 2.20 Å (4 O)", "initial-state_shift_in_r²SCAN_eV": 0.7, "shift_with_the_hole_eV": {"r²SCAN": 0.54, "LAK": 0.55, "HSE06": 0.58}}], "initial-state_shifts_of_all_its_atoms_in_r²SCAN_eV": {"Ga": {"atoms": 48, "standard_deviation": 0.29, "least": -0.66, "most": 0.69, "mean_by_neighbours,_where_three_or_more_have_them": {"the 37 with 4 O": 0.04, "the 10 with 5 O": -0.1}}, "Zn": {"atoms": 24, "standard_deviation": 0.33, "least": -0.53, "most": 0.58, "mean_by_neighbours,_where_three_or_more_have_them": {"the 18 with 4 O": 0.05, "the 5 with 5 O": -0.3}}, "O": {"atoms": 96, "standard_deviation": 0.43, "least": -1.23, "most": 0.93, "mean_by_neighbours,_where_three_or_more_have_them": {"the 34 with Ga2Zn": -0.05, "the 10 with Ga2Zn2": 0.28, "the 28 with Ga3": 0.26, "the 13 with GaZn2": -0.41, "the 5 with GaZn3": -0.33}}}, "mean_binding_energy_of_O_1s_less_a_metal_line's,_less_the_same_in_its_crystalline_oxide_eV": {"Ga 2p, against β-Ga₂O₃": {"r²SCAN": -0.16, "LAK": -0.14, "HSE06": -0.18}, "Zn 2p, against ZnO": {"r²SCAN": -0.02, "LAK": -0.02, "HSE06": 0.01}}, "mean_seconds_for_one_hole_on_16_vCPUs,_with_the_last_two_starting_from_r²SCAN's_orbitals": {"the start in PBEsol": 263, "r²SCAN": 313, "LAK": 338, "HSE06": 2842}, "run_times": ["r²SCAN ground state, with core levels and field gradients, in VASP (168 atoms): 451 s on 16 vCPUs (Intel Xeon).", "single points with a core hole in r²SCAN, then LAK, then HSE06, in VASP, 12 runs (168 atoms): 2,226 to 4,830 s each on 16 vCPUs (AMD EPYC, Intel Xeon).", "LAK ground state, with core levels and field gradients, in VASP (168 atoms): 470 s on 16 vCPUs (AMD EPYC).", "HSE06 ground state, with core levels and field gradients, in VASP (168 atoms): 2,456 s on 16 vCPUs (AMD EPYC)."]}